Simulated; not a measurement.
{"formula": "RbAsP2O8", "space_group": "P-3", "property": "orbital make-up of the electronic states", "method": {"name": "r²SCAN, with Löwdin's projections of the states", "program": "our DFT code", "known_error": "In our tests on 61 crystals, our DFT code and VASP agreed within 0.05 eV on a centre and 1 point on a share nine times in ten, but another choice of orbitals often changes a share by 10 to 60% of itself, and typically moves a centre by 0.1 eV, or by 0.3 for an early metal's d and 0.7 for a metal's p."}, "notes": ["Our DFT code projects the states on free atoms' orbitals, made orthogonal by Löwdin's method, and our own script averages over energy, so counts and shares are approximate.", "A shell's centre is the mean energy of the middle 80% of its filled states, over all its element's atoms, and its marks are the means around their 10% and 90% points. Its count includes its share of the bonds, so a formally empty shell has one too.", "What a shell has below the lowest energy that is counted, as in the 2s bands of N, O and F, is left out, so its count can be short.", "Energies are from the valence-band top, and states are counted down to −12 eV, or −17 for Rb 4p and As 4s. A shell may have gaps between its marks, so its centre is a mean and needn't be a level. Weight in a distant band can pull a mark far out, and the centre too.", "The shares of the highest filled and the lowest empty state are means over any states that are degenerate with them. Those within 0.3 eV can differ, since a flatter band nearby can outweigh that state.", "The rest of the states lies in shells that aren't named, such as most elements' outer s, or in no orbital, as between the atoms. Most metals' empty p shells aren't projected on, so their neighbours' counts and shares take in part of that weight.", "These states are calculated without spin–orbit coupling, which would split Rb 4p.", "The remaining notes are on the crystal's structure and ground state.", "The gap in r²SCAN is typically 20 to 30% too narrow, by our tests."], "structure": {"cell": {"a": 4.644, "c": 8.786}, "sites": [["Rb", "1a", 0, 0, 0], ["As", "1b", 0, 0, 0.5], ["P", "2d", "1/3", "2/3", 0.3134], ["O", "2d", "1/3", "2/3", 0.1452], ["O", "6g", 0.0425, 0.3338, 0.3776]], "relaxed_in": "r²SCAN", "starting_structure": "a calculated one from the Open Quantum Materials Database"}, "values": {"filled_shells": {"Rb 4p": {"electrons_per_atom": 6.0, "centre_eV": -7.52, "lower_mark_eV": -7.6, "upper_mark_eV": -7.4}, "As 4s": {"electrons_per_atom": 0.6, "centre_eV": -11.61, "lower_mark_eV": -12.7, "upper_mark_eV": -5.4}, "As 4p": {"electrons_per_atom": 1.2, "centre_eV": -7.88, "lower_mark_eV": -9.5, "upper_mark_eV": -3.7}, "P 3p": {"electrons_per_atom": 1.1, "centre_eV": -5.27, "lower_mark_eV": -8.9, "upper_mark_eV": -1.7}, "O 2p": {"electrons_per_atom": 5.0, "centre_eV": -2.83, "lower_mark_eV": -7.5, "upper_mark_eV": -0.4}}, "shares_within_0.3_eV_of_the_valence_band_top_percent": {"O 2p": 96, "P 3p": 1, "the rest": 2}, "shares_within_0.3_eV_of_the_conduction_band_bottom_percent": {"As 4s": 39, "O 2p": 37, "P 3p": 5, "the rest": 19}, "shares_of_the_highest_filled_state_percent": {"O 2p": 98, "P 3p": 1, "the rest": 2}, "shares_of_the_lowest_empty_state_percent": {"As 4s": 35, "O 2p": 31, "the rest": 35}}, "ground_state": {"method": "r²SCAN", "program": "our DFT code", "energy_above_hull_meV_per_atom": 0, "magnetic_order": "none"}, "notes_on_the_results": {"notes": ["The highest energy at which Rb 4p holds most of the states is −7.36 eV, with no empty range between that and the next filled states."]}, "run_times": {"this_property": ["Our DFT code, r²SCAN single point with density of states (12 atoms, 108 k-points, 1,372-point k-mesh for the density of states): 12 s on 16 vCPUs (AMD EPYC)."]}}